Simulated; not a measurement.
{"formula": "TiSi2", "space_group": "P6_222", "property": "electric field gradients and quadrupole couplings", "method": {"name": "r²SCAN", "program": "dft", "known_error": "In our tests on 74 crystals, 83 quadrupole couplings of various elements lay typically 10% from the measured ones, and within 25% four times in five, though small ones can be far off."}, "notes": ["The gradients are for atoms at rest. Vzz is the tensor's principal value of largest size. A coupling is the size of eQVzz/h, for the isotope's tabulated quadrupole moment Q (Stone, IAEA, INDC(NDS)-0833, 2021)."], "caution": "Some of these results are doubtful; see the notes after them.", "structure": {"cell": {"a": 4.707, "c": 6.559}, "sites": [["Ti", "3c", 0.5, 0, 0], ["Si", "6i", 0.1616, 0.3232, 0]], "relaxed_in": "r²SCAN", "starting_structure": "a calculated one from the Materials Cloud three-dimensional crystals database, as copied in the data set Massive Atomic Diversity"}, "values": {"sites": {"Ti": {"Vzz_1e21_V_per_m2": 0.99, "asymmetry": 0.81, "Vzz_axis": "at right angles to c (towards a neighbouring Si)", "isotope": "49Ti", "quadrupole_coupling_size_MHz": 5.89, "highest_NQR_line_MHz": 1.17}, "Si": {"Vzz_1e21_V_per_m2": -2.38, "asymmetry": 0.38}}}, "ground_state": {"method": "r²SCAN", "program": "dft", "energy_above_hull_meV_per_atom": 38, "magnetic_order": "none"}, "notes_on_the_results": {"notes": ["At Si, a coarser mesh of k-points may change the gradient by up to a quarter, or by 0.04 × 10²¹ V/m² where it is small.", "Where the asymmetry is near 1, Vzz's sign and axis say little.", "The remaining notes are on the crystal's structure and ground state.", "The crystal lies 38 meV per atom above another structure of this formula, one from the Materials Project in space group Cmcm."]}, "run_times": {"this_property": ["r²SCAN single point with electric field gradients (9 atoms, 3,757 k-points): 5 s on 16 vCPUs (AMD EPYC).", "r²SCAN single point with electric field gradients (9 atoms, 1,960 k-points): 29 s on 4 vCPUs (Intel Xeon).", "Together these used 3.3 vCPU-minutes."]}}